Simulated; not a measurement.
{"formula": "AcCuOsO6", "space_group": "P1", "property": "refractive index and optical absorption", "method": {"name": "r²SCAN by independent particles, moved to HSE06's gap, without excitons, local fields, phonons or spin–orbit coupling", "program": "dft", "known_error": "We have no test on magnets, and in our tests on 54 other crystals with direct gaps over 1.2 eV, it missed the refractive index measured below the gap by 3% on average."}, "notes": ["Spin–orbit coupling, which is left out, may change the gap and this spectrum.", "The onsets share the error of HSE06's gap. In our tests on 44 magnetic insulators of 3d metals, HSE06 missed the measured gap, mostly an edge of absorption, by 0.7 eV on average, and was usually too wide.", "The remaining notes are on the crystal's structure and ground state.", "r²SCAN binds monovalent Cu in oxides too weakly against divalent Cu and the metal, by about 0.1 eV for each Cu atom in our test against measurement. So it makes Cu₂O unstable against CuO and Cu, though the real one is stable.", "The magnetic orders were compared without spin–orbit coupling, which is strong on Os, and can change which is lowest.", "r²SCAN can choose the wrong magnetic order, or give one to a crystal that really has none."], "caution": "Some of these results are doubtful; see the notes after them.", "structure": {"cell": {"a": 5.199, "b": 5.226, "c": 9.236, "alpha": 85.44, "beta": 85.52, "gamma": 87.7}, "sites": [["Cu", "1a", 0, 0, 0], ["Cu", "1a", 0.0014, 0.5027, 0.5019], ["Ac", "1a", 0.4966, 0.4578, 0.845], ["Ac", "1a", 0.498, 0.944, 0.3477], ["Os", "1a", 0.0122, 0.9876, 0.6664], ["Os", "1a", 0.9999, 0.4866, 0.1679], ["O", "1a", 0.1687, 0.6331, 0.3186], ["O", "1a", 0.1906, 0.1199, 0.8195], ["O", "1a", 0.2019, 0.6918, 0.0236], ["O", "1a", 0.2057, 0.1937, 0.5206], ["O", "1a", 0.2501, 0.2368, 0.1528], ["O", "1a", 0.2644, 0.7365, 0.6422], ["O", "1a", 0.7507, 0.3914, 0.3029], ["O", "1a", 0.7737, 0.8796, 0.8043], ["O", "1a", 0.7888, 0.8119, 0.1418], ["O", "1a", 0.801, 0.3139, 0.6494], ["O", "1a", 0.8359, 0.8386, 0.5214], ["O", "1a", 0.8368, 0.335, 0.018]], "relaxed_in": "r²SCAN", "starting_structure": "a calculated one from the Alexandria database"}, "values": {"refractive_index_at_long_wavelengths": 2.81, "electronic_permittivity": 7.88, "refractive_index_at_589_nm": 2.64, "refractive_index_at_589_nm_by_polarisation": {"at 33° from c": 2.07, "at 38° from a": 2.59, "nearly perpendicular to the ac plane": 3.24}, "birefringence_at_long_wavelengths": 0.581, "birefringence_at_589_nm": 1.177, "abbe_number": null, "onset_of_direct_absorption_at_1_per_μm_eV": 1.28, "onset_above_band_gap_eV": 0.0, "onset_of_direct_absorption_at_10_per_μm_eV": 1.45, "direct_absorption_at_589_nm_per_μm": 21, "efficiency_of_an_ideal_solar_cell_0.5_μm_thick_by_direct_absorption_percent": 32.7}, "ground_state": {"method": "r²SCAN", "program": "dft", "energy_above_hull_meV_per_atom": 45, "magnetic_order": "antiferromagnetic"}, "notes_on_the_results": {"notes": ["Every transition is moved up by 0.99 eV, which makes the least direct gap 1.28 eV, as in HSE06. That is also its band gap.", "The transition across r²SCAN's least direct gap is weak: its Kane energy 2|p|²/m is 0.01 eV, as a mean over polarisations. No transition at that point up to 3.0 eV higher has a mean Kane energy of 1 eV.", "Some polarisation reaches 1 per μm at 1.28 eV, and at 1.39 eV all of them do, a spread of 0.11 eV. The first polarisation lies at 21° from c and the last at 17° from b, 86° apart.", "Up to 8 eV, the mean ε₂, smoothed by 0.1 eV, has peaks of 6.1 at 1.6 eV, 5.6 at 3.0 eV and 4.9 at 4.8 eV.", "Light of 589 nm lies above the direct gap, so the index there is the real part of a complex one, which we haven't tested and which can change fast with the wavelength. The mean index doesn't rise from 656 nm to 486, where it is 2.84 and 2.38, so it has no Abbe number.", "Sunlight (AM1.5G) offers 36.5 mA/cm² above the band gap of 1.28 eV, of which a film 500 nm thick on a mirror, with no reflection at its front, absorbs 36.3. With only the radiative loss of a perfect absorber with that gap, a film's efficiency would be 32.7%. That is as uncertain as the absorption near the edge.", "The shift exceeds the gap that it corrects, so the strength of the absorption near the edge is uncertain. Where that absorption is strong, the index is uncertain too, even at long wavelengths. In a magnet one shift for all transitions is crude, and those within an ion's own shell, which colour many such crystals, are missing. If p, d or f levels of Os form a band edge, spin–orbit coupling mixes them, which can brighten a weak or forbidden transition, though not one that parity forbids, and can shrink the spread between polarisations.", "HSE06 can hold up moments and open a false gap in a compound of a 4d or 5d metal that is really a metal, as many ruthenates and molybdates are.", "The remaining notes are on the crystal's structure and ground state.", "The crystal's relaxation began in space group C2 with 9 atoms in the primitive cell, and didn't keep that symmetry.", "The ground state's band edges weren't searched for again with spin–orbit coupling, so its gap with that may be too wide.", "Without a U, the gap in r²SCAN of a compound with moments on an open d shell can be several times too narrow."]}, "run_times": {"this_property": ["HSE06 single point with band energies (36 atoms, 8 k-points, bands at 3 k-points, spin-polarised): 2.9 min on 32 vCPUs (Intel Xeon).", "r²SCAN single point with independent-particle optics (36 atoms, 288 k-points, 175 empty bands, k·p interpolation between the k-points, spin-polarised): 2.0 h on 32 vCPUs (Intel Xeon).", "r²SCAN single point with independent-particle optics (36 atoms, 288 k-points, 1 k-point for the optics, 110 empty bands, spin-polarised): 25 min on 16 vCPUs (AMD EPYC).", "Together these used 72 vCPU-hours."]}}